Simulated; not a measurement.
{"formula": "CuMnGaS4", "space_group": "P4_122", "property": "band gap", "method": {"name": "HSE06, without phonons or spin–orbit coupling", "program": "dft", "known_error": "In our tests on 44 magnetic insulators of 3d metals, HSE06 missed the measured gap, mostly an edge of absorption, by 0.7 eV on average, and was usually too wide."}, "notes": ["Whether the gap is direct is judged in the zone of the magnetic cell, which is twice as large as the crystal's primitive cell and folds its bands.", "HSE06 can hold up moments and open a false gap in a compound that is really a metal, as many with one d electron or a mixed valence are.", "The remaining notes are on the crystal's structure and ground state.", "r²SCAN can choose the wrong magnetic order, or give one to a crystal that really has none."], "structure": {"cell": {"a": 7.012, "c": 9.856}, "sites": [["Cu", "4c", 0.2487, 0.2487, 0.375], ["Mn", "4a", 0, 0.2438, 0], ["Ga", "4b", 0.5, 0.2525, 0], ["S", "8d", 0.0108, 0.2427, 0.7611], ["S", "8d", 0.2411, 0.4818, 0.9972]], "relaxed_in": "r²SCAN", "starting_structure": "a calculated one from the Open Quantum Materials Database"}, "values": {"band_gap_eV": 0.74, "gap_type": "indirect", "least_direct_gap_eV": 0.96}, "ground_state": {"method": "r²SCAN", "program": "dft", "energy_above_hull_meV_per_atom": 36, "band_gap_eV": 0.43, "magnetic_order": "antiferromagnetic"}, "run_times": {"this_property": ["HSE06 single point with band energies, 2 runs (56 atoms, 4 k-points, bands at 5 k-points, spin-polarised): 98 s to 1.9 min each on 32 vCPUs (AMD EPYC).", "PBEsol+U single point, 6 runs (56 atoms, 4 k-points, spin-polarised): 25 to 42 s each on 4 vCPUs (AMD EPYC), summing to 3.5 min.", "PBEsol+U search for the lowest filling of the orbitals (56 atoms, 4 k-points, spin-polarised, light settings): 2.6 min on 4 vCPUs (AMD EPYC).", "Together these used 2.3 vCPU-hours."]}}